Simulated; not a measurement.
{"film": "amorphous In–Ga oxide (In:Ga = 3:1)", "defect": "an oxygen vacancy", "method": "Plane-wave PAW DFT in VASP 6.6.1, with the potentials In_d, Ga_d_GW, Zn, O and H, at 450 eV, in a periodic amorphous cell of about 72 metal atoms, made self-consistent at the one k-point (¼, ¼, ¼). Each run begins with a rough one in PBEsol, which in a charged cell gives a BRMIX warning, as it starts from neutral atoms. Every run is a single point at a structure that r²SCAN relaxed in our DFT code, in a cell that a learned potential had quenched. A defect's structure is a minimum from a search about one site. It needn't be the lowest there, nor its charge the stable one. The cell has one defect for about 100 O, and a uniform background cancels any charge. Its O are matched to the perfect film's by the least movement, which also names any vacant site, and a distance from the defect is from the nearest of that site and its H. r²SCAN and LAK are meta-GGAs, and HSE06 is a screened hybrid. A quadrupole coupling, as NMR sees it, is C_Q = eQV_zz/h, where V_zz is the largest principal value in size of the electric field gradient at the nucleus, with the atoms at rest and no spin. η is that tensor's asymmetry, from 0 to 1, and near 1 the sign of C_Q means little. Q is 2.85783 for ²H, −25.58 for ¹⁷O, 772 for ¹¹⁵In, 107 for ⁷¹Ga and 122 for ⁶⁷Zn, in mb (Pyykkö, Mol. Phys. 116, 1328, 2018), the last good to 8%. The cores are frozen, so their polarisation is left out. The atoms described are any H, any hydroxyl's O, the nearest metal to any H on metal and, where electrons are trapped, the nearby metal or pair of metals whose spheres gain most s electrons in r²SCAN. Beside an H, those must also match the metals that hold the electrons in our DFT code. If that leaves no O or no metal, the most changed one is added, which is that within 4 Å whose 1s level the defect moves most, up or down. In, Ga and Zn count as bonded to O within 2.65, 2.35 and 2.5 Å, and to H within 2.45, 2.2 and 2.25, and H to O within 1.3.", "film's_making": "The film is modelled by 8 cubic, periodic and stoichiometric cells of 180 atoms, with no surface and no hydrogen of their own. A learned potential cooled each from a melt, at 10 K/ps from 1,900 to 700 K, at no pressure. r²SCAN relaxed the cells to zero pressure, though a cube keeps a shear stress of about 1 GPa, and aged them: it put a vacancy (neutral, and +2) or a proton at each O, or a hydride beside each metal atom, relaxed, undid that and relaxed again, and kept any form that was over 0.04 eV lower with no O–O or metal–metal bond. A wider search can still find lower ones. A sputtered or ALD film isn't made so, and its structure may differ.", "known_errors": "Against PySCF's r²SCAN with all electrons in 11 small molecules, the gradients at In, Ga and Zn were on average 10 to 12% too small with the usual potentials, and 2 to 4% with semicore ones, which free the next s and p shells. With either they were about 4% too small at O, and 3% too large at H. In four cells of amorphous InGaZnO₄, semicore potentials raised In's by 10%, Ga's by 9% and Zn's by 4%. No value here is corrected for that. In five defects' cells with the usual potentials, a cutoff of 600 eV or four k-points moved an element's in r²SCAN by under 1% on average. No larger cell was tried, and no second code has repeated a film.", "lab_check": "Against seven measured couplings of Zn, Ga and O in crystalline oxides and hydroxides, r²SCAN's median miss was 20%, which misses our bar of 15%, LAK's 20% and HSE06's 18%. r²SCAN's were 20 to 26% too small at three Ga, 43% at the one Zn, and up to 17% too large at three O. With semicore potentials, which we tried afterwards, its median miss was 18%. We found none at In or H, or in a film.", "series": "Quadrupole couplings: oxygen vacancies in amorphous In–Ga oxide (In:Ga = 3:1)", "cell": {"name": "cell 5, site 89", "atoms_with_no_defect": "In54 Ga18 O108", "side_Å": 13.21, "film's_density_g/cm³": 6.51}, "charge": "+2", "metals_about_the_vacant_site_in_the_perfect_film": "In4", "atoms_within_4_Å_of_the_defect_or_described_below,_by_their_numbers_in_this_cell,_xyz_in_Å": "the vacant site: 0.00 0.00 0.00; O 79: 1.62 0.17 -0.49; In 10: 0.60 -1.26 -1.52; In 6: 1.18 1.35 1.24; O 99: -1.62 -0.58 -1.49; O 135: -0.60 2.20 0.60; In 35: -1.65 1.43 -1.00; In 2: -1.23 -1.20 1.96; O 85: 0.35 -2.63 -0.10; O 96: -2.71 0.18 1.15; O 168: -0.46 0.66 2.91; O 148: 0.52 -2.10 2.62; O 153: -2.16 -2.60 0.59; In 18: -2.00 1.95 2.18; O 143: -0.80 1.94 -2.86; O 136: 2.76 0.27 2.25; O 111: 2.13 2.91 -0.34; O 139: 0.21 -0.99 -3.51; In 23: 3.13 1.36 -1.44; In 47: -3.43 -1.55 -0.71", "about_this_form": ["This form is a minimum in r²SCAN, but not in HSE06. Relaxing it in HSE06 in our DFT code led to another structure, with a move of 0.7 Å. All values here, HSE06's included, are at r²SCAN's structure."], "nuclei": [{"nucleus": "¹⁷O of atom 111", "is": "the most changed O within 4 Å", "neighbours_(and_how_many_O_each_metal_has)": "In at 2.06 Å (5 O), In at 2.14 Å (5 O), In at 2.36 Å (6 O), In at 2.42 Å (6 O)", "from_the_defect_Å": 3.62, "in_the_perfect_film": "In at 2.08 Å (5 O), In at 2.11 Å (6 O), In at 2.12 Å (6 O)", "moved_from_there_Å": 0.6, "in_the_perfect_film_in_r²SCAN": {"C_Q_MHz": 4.0, "η": 0.06}, "C_Q_MHz": {"r²SCAN": -2.68, "LAK": -2.47, "HSE06": -2.85}, "η": {"r²SCAN": 0.69, "LAK": 0.68, "HSE06": 0.67}}, {"nucleus": "¹¹⁵In of atom 6", "is": "the most changed metal within 4 Å", "neighbours": "O at 2.08, 2.13, 2.17, 2.19, 2.42 and 2.44 Å; nearest metal In at 3.27 Å", "from_the_defect_Å": 2.18, "in_the_perfect_film": "O at 2.11, 2.16, 2.16, 2.19, 2.26 and 2.29 Å; nearest metal In at 3.27 Å", "moved_from_there_Å": 0.2, "in_the_perfect_film_in_r²SCAN": {"C_Q_MHz": 115, "η": 0.52}, "C_Q_MHz": {"r²SCAN": 296, "LAK": 296, "HSE06": 311}, "η": {"r²SCAN": 0.44, "LAK": 0.44, "HSE06": 0.43}}], "other_atoms_within_4_Å": {"columns": "the atom (and its neighbours), its distance from the defect in Å, C_Q in MHz in the perfect film in r²SCAN, the same here in r²SCAN, LAK and HSE06, and η here in r²SCAN", "rows": ["O 79 (In3, was In3Ga) 1.70 -3.24 4.96 4.59 5.27 0.41", "In 10 (5 O) 2.07 -147 316 315 332 0.94", "O 99 (In4) 2.28 -1.51 3.16 2.99 3.33 0.19", "O 135 (In3, was In3Ga) 2.35 1.76 3.69 3.46 3.88 0.44", "In 35 (5 O, was 6 O) 2.40 -114 -151 -151 -160 0.72", "In 2 (5 O, was 6 O) 2.61 198 357 353 376 0.55", "O 85 (In3) 2.65 4.71 4.41 4.14 4.63 0.74", "O 96 (In4) 2.95 2.04 1.43 1.37 1.49 0.67", "O 168 (In4) 3.02 2.12 -1.89 -1.84 -1.92 0.59", "O 148 (In4) 3.40 -3.04 -3.46 -3.27 -3.64 0.59", "O 153 (In4) 3.43 -2.29 -2.30 -2.30 -2.33 0.50", "In 18 (5 O) 3.55 -250 286 283 300 0.65", "O 143 (In4) 3.55 -1.51 -1.83 -1.75 -1.93 0.84", "O 136 (In3Ga) 3.58 -1.56 -2.24 -2.11 -2.35 0.67", "O 139 (In4) 3.65 3.20 -1.86 -1.74 -1.96 0.92", "In 23 (5 O) 3.70 214 285 282 301 0.56", "In 47 (6 O) 3.83 315 302 298 315 0.51"]}, "run_times": ["r²SCAN ground state, with core levels and field gradients, in VASP, 2 runs (179 to 180 atoms): 562 to 708 s each on 16 vCPUs (AMD EPYC).", "LAK ground state, with core levels and field gradients, in VASP (179 atoms): 501 s on 16 vCPUs (Intel Xeon).", "HSE06 ground state, with core levels and field gradients, in VASP (179 atoms): 2,908 s on 16 vCPUs (Intel Xeon)."]}